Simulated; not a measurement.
{"formula": "Cu2SnS3", "space_group": "Cc", "property": "each d shell's own U and V, and the gap and moments with them", "method": {"name": "linear response for U and V, starting from the crystal as relaxed in r²SCAN", "program": "dft", "settings": {"element": "Cu"}, "run_in": "PBEsol+U+V", "as_run": ["Linear response in the DFT code, in PBEsol, gives this crystal no U. Cu has a full d shell, with every orbital at least 96% filled, and a full shell barely responds to a shift of its levels, so that a U from it would mean nothing."], "in_general": "U, the repulsion within a d shell, and V, that with the ligands' p shells, come from their occupations' response to shifted levels, self-consistently in PBEsol, on the ground state's structure and magnetic order. A U belongs to its functional and orbitals, here the 2+ ions'. Gaps missed measured ones by 0.7 eV on average. A 3d oxide's valence top can be falsely O p, as in LiCoO₂. The DFT code calculates the states, their responses and each U and V. Our own scripts take means, gaps and orbitals' shares from its outputs, and the middle of any V that it gives only as a range."}, "structure": {"cell": {"a": 6.642, "b": 11.502, "c": 6.665, "beta": 109.64}, "sites": [["Cu", "4a", 0, 0.0819, 0], ["Cu", "4a", 0.0098, 0.2477, 0.4995], ["Sn", "4a", 0.0211, 0.4072, 0.0168], ["S", "4a", 0.371, 0.0904, 0.1171], ["S", "4a", 0.3756, 0.2606, 0.6352], ["S", "4a", 0.4062, 0.4155, 0.1353]], "relaxed_in": "r²SCAN", "starting_structure": "a measured one from the Crystallography Open Database"}, "values": {"mean_U_by_linear_response_in_eV": null, "mean_V_to_the_ligands_by_linear_response_in_eV": null, "band_gap_by_PBEsol+U+V_in_eV": null, "largest_moment_of_an_atom_by_PBEsol+U+V_in_μB": null, "d_share_of_the_valence-band_top_by_PBEsol+U+V_in_%": null}, "notes_on_the_results": {"notes": ["Linear response in the DFT code, in PBEsol, gives this crystal no U. Cu has a full d shell, with every orbital at least 96% filled, and a full shell barely responds to a shift of its levels, so that a U from it would mean nothing."]}, "run_times": {"this_calculation": ["PBEsol+U+V ground state (12 atoms, 24 k-points): 5 s on 32 vCPUs (Intel Xeon)."]}}